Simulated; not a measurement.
{"formula": "CaPt2Al4", "space_group": "Pnma", "property": "relaxed structure and formation energy", "method": {"name": "r²SCAN", "program": "dft", "known_error": "On alloys and other crystals with few anions or none in our tests, it missed measured formation enthalpies by 0.05 eV per atom and volumes by 1.5% on average. Its competing phases and elements may have used any of our builds. Put on one zero, their energies agreed within 0.13 meV per atom in nine of ten, but about one magnetic run in fifty ended in another state."}, "notes": ["A learned potential took the relaxation's first steps, and DFT finished it. No distortion of lower symmetry was looked for, except any that an order of spins or orbitals brings, so the crystal may be unstable against one.", "The values with spin–orbit coupling rest on a further run, with no atom moved. All the others leave it out.", "The hull is built from a list of measured and predicted phases of these elements, in the same method. Most of those were relaxed by a learned potential and then loosely by DFT, which in a few left the potential's cell as it was.", "In our tests the cohesive energies of 22 transition metals missed by 0.4 eV per atom on average, and a compound carries its elements' errors in proportion.", "The states at the Fermi level are averaged over about 0.1 eV.", "A label such as Pt1 counts that element's sites, in the structure's order.", "The formation energy is relative to fcc Ca, fcc Pt and fcc Al.", "Our list of phases has no other structure of this formula, so none was compared."], "values": {"formation_energy_eV_per_atom": -0.916, "energy_above_hull_meV_per_atom": 55, "cohesive_energy_eV_per_atom": 4.89, "band_gap_eV": 0.0, "states_at_fermi_level_per_eV_per_atom": 0.35, "unenhanced_sommerfeld_coefficient_mJ_per_K2_per_mol_of_atoms": 0.83, "density_g_per_cm3": 7.3, "volume_Å3_per_atom": 17.48, "magnetic_order": "none", "formation_energy_with_spin_orbit_eV_per_atom": -0.909, "band_gap_with_spin_orbit_eV": 0.0, "states_at_fermi_level_with_spin_orbit_per_eV_per_atom": 0.36, "dimensions_of_bonding": 3, "is_polar": false, "nearest_neighbours_Å": {"Pt–Al": 2.53, "Ca–Al": 3.01}, "neighbours": {"Ca": "10 Al at 3.01 to 3.31 Å and 6 Pt at 3.17 to 3.54 Å", "Pt1": "7 Al at 2.53 to 2.60 Å and 3 Ca (2 at 3.26 and 1 at 3.47 Å)", "Pt2": "7 Al at 2.54 to 2.71 Å and 2 Ca at 3.17 Å", "Al1": "4 Pt (1 at 2.53, 1 at 2.54 and 2 at 2.71 Å), 7 Al at 2.84 to 3.33 Å and 1 Ca at 3.31 Å", "Al2": "3 Pt (1 at 2.54 and 2 at 2.55 Å), 4 Al (1 at 2.69, 1 at 2.85 and 2 at 3.04 Å) and 3 Ca (2 at 3.01 and 1 at 3.15 Å)", "Al3": "4 Pt (2 at 2.59 and 2 at 2.60 Å), 5 Al (1 at 2.69, 2 at 3.04 and 2 at 3.09 Å) and 3 Ca (2 at 3.08 and 1 at 3.21 Å)", "Al4": "3 Pt (2 at 2.55 and 1 at 2.64 Å), 4 Al (1 at 2.84, 1 at 2.85 and 2 at 3.13 Å) and 3 Ca (2 at 3.05 and 1 at 3.10 Å)"}, "lowest_mixture_of_other_formulas": [{"formula": "CaPt3Al5", "space_group": "Pnma", "share_of_atoms": 0.551, "formation_energy_eV_per_atom": -1.036, "structure_is_by_analogy": true}, {"formula": "Ca2Pt3Al9", "space_group": "Cmcm", "share_of_atoms": 0.286, "formation_energy_eV_per_atom": -0.869}, {"formula": "CaPtAl2", "space_group": "Cmcm", "share_of_atoms": 0.163, "formation_energy_eV_per_atom": -0.933, "structure_is_by_analogy": true}], "energy_above_that_mixture_meV_per_atom": 55}, "structure": {"cell": {"a": 17.064, "b": 4.293, "c": 6.682}, "sites": [["Ca", "4c", 0.1413, 0.25, 0.0233], ["Pt", "4c", 0.2154, 0.25, 0.5391], ["Pt", "4c", 0.4634, 0.25, 0.7487], ["Al", "4c", 0.0686, 0.25, 0.4832], ["Al", "4c", 0.3056, 0.25, 0.2375], ["Al", "4c", 0.3145, 0.25, 0.8349], ["Al", "4c", 0.4663, 0.25, 0.3529]], "relaxed_in": "r²SCAN", "before_relaxation": {"source": "a calculated one from the Alexandria database", "space_group": "Pnma", "cell": {"a": 17.231, "b": 4.314, "c": 6.671}, "sites": [["Ca", "4c", 0.1409, 0.25, 0.0196], ["Pt", "4c", 0.2163, 0.25, 0.531], ["Pt", "4c", 0.4623, 0.25, 0.7486], ["Al", "4c", 0.0699, 0.25, 0.4879], ["Al", "4c", 0.3081, 0.25, 0.2309], ["Al", "4c", 0.314, 0.25, 0.8268], ["Al", "4c", 0.4652, 0.25, 0.3477]]}}, "notes_on_the_results": {"notes": ["No moments survive from a start with parallel spins."]}, "run_times": {"relaxation_and_ground_state": ["The learned potential PET-MAD, first guess at the structure, which DFT may not use (28 atoms): 9 s on 4 vCPUs (Intel Xeon).", "r²SCAN single point (28 atoms, 24 k-points, spin-polarised): 51 s on 4 vCPUs (Intel Xeon).", "r²SCAN single point, 3 runs (28 atoms): from 10 s (70 k-points, spin-polarised, light settings) to 37 s (192 k-points) on 16 vCPUs, summing to 57 s.", "r²SCAN relaxation, 2 runs (28 atoms): 14 s (84 k-points, 6 steps) and 81 s (192 k-points, 4 steps) on 16 vCPUs.", "r²SCAN single point with band energies (28 atoms, 100 k-points, bands at 120 k-points): 27 s on 16 vCPUs (AMD EPYC).", "r²SCAN single point with density of states (28 atoms, 64 k-points, 512-point k-mesh for the density of states): 18 s on 16 vCPUs (AMD EPYC).", "r²SCAN+SOC single point with density of states (28 atoms, 64 k-points, 512-point k-mesh for the density of states): 3.0 min on 16 vCPUs (Intel Xeon).", "Together these used 1.8 vCPU-hours."]}}